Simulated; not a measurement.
{"material": "amorphous Fe₇₇B₁₄Ni₉", "nominal_atomic_percent": {"B": 14.0, "Fe": 77.0, "Ni": 9.0}, "how_its_cells_were_made": "The learned potential PET-OMat-S 1.0 cooled 4 melts of about 100 atoms (starting temperature 2600 to 2800 K) at 70 to 78 K/ps, with its pressure corrected to DFT's, to 45% of their starting temperature, and then to 300 K in a few ps. VASP, in r²SCAN at one k-point, with collinear spin from a ferromagnetic start, then relaxed each glass's atoms and volume at 0 K. So fast a quench leaves more disorder than a real glass has, and the composition may really crystallise or unmix.", "cell": "Number 3 of 4. One cell's values scatter about the glass's.", "atoms_in_the_cell": {"B": 14, "Fe": 77, "Ni": 9}, "structure": {"method": "A learned potential's quench, relaxed in r²SCAN by VASP.", "cubic_cell_side_angstrom": 10.313, "positions_angstrom": {"B": [[6.98, 2.59, 2.98], [6.76, 9.68, 5.66], [9.35, 7.5, 3.0], [3.02, 0.94, 6.58], [9.15, 1.86, 10.05], [6.62, 7.95, 4.89], [3.03, 7.26, 5.06], [1.96, 1.78, 2.76], [2.78, 3.21, 9.19], [9.18, 0.14, 0.5], [10.02, 4.38, 5.09], [7.52, 3.48, 7.83], [6.8, 7.6, 0.88], [8.5, 7.16, 8.79]], "Fe": [[3.3, 5.21, 9.8], [1.01, 0.36, 6.95], [10.08, 1.65, 3.2], [0.16, 0.65, 9.05], [3.66, 4.31, 7.6], [9.12, 6.3, 5.76], [4.49, 1.9, 8.01], [8.84, 8.03, 0.49], [6.33, 5.94, 2.1], [5.06, 6.95, 3.84], [7.94, 3.88, 5.69], [7.37, 8.09, 2.74], [3.35, 0.95, 1.44], [8.89, 5.82, 1.7], [6.43, 6.07, 5.76], [7.81, 6.04, 3.87], [0.07, 5.71, 3.52], [5.3, 6.32, 7.87], [0.92, 7.57, 1.9], [7.13, 9.84, 1.06], [6.96, 1.7, 6.68], [6.69, 3.76, 1.25], [0.0, 10.22, 4.78], [4.99, 0.11, 9.99], [6.13, 10.05, 7.76], [3.25, 8.46, 3.29], [2.55, 5.88, 3.48], [1.82, 1.55, 4.86], [5.78, 3.94, 6.65], [5.05, 8.6, 1.48], [3.94, 2.67, 5.71], [5.76, 9.56, 3.75], [7.5, 5.92, 10.1], [6.67, 1.92, 9.59], [3.72, 0.62, 3.79], [1.6, 8.88, 8.42], [8.67, 10.3, 6.63], [1.53, 10.01, 2.83], [4.23, 4.67, 1.8], [1.53, 4.96, 8.32], [2.8, 9.14, 0.61], [2.31, 3.13, 1.06], [0.62, 1.3, 1.06], [0.61, 3.12, 9.53], [9.83, 4.28, 7.22], [3.49, 3.13, 3.43], [5.66, 1.32, 2.0], [7.98, 0.06, 9.15], [0.57, 9.27, 0.32], [5.8, 4.23, 3.9], [8.56, 8.61, 4.72], [9.44, 9.6, 2.44], [1.28, 6.18, 5.8], [2.49, 1.08, 9.42], [5.86, 1.9, 4.54], [7.74, 5.56, 7.76], [8.64, 3.7, 3.42], [0.82, 7.99, 4.18], [2.5, 9.33, 5.54], [3.72, 9.67, 7.91], [8.19, 1.69, 1.53], [9.87, 2.25, 5.54], [4.0, 5.38, 5.5], [0.11, 8.44, 6.4], [1.52, 7.03, 9.86], [4.76, 8.09, 6.04], [1.35, 5.27, 1.23], [4.51, 2.76, 0.09], [6.54, 8.18, 9.24], [1.79, 3.95, 5.56], [9.83, 3.54, 1.33], [5.28, 6.27, 0.1], [8.35, 3.71, 9.7], [1.84, 2.51, 7.44], [1.03, 3.61, 3.33], [2.91, 6.98, 7.36], [7.87, 0.74, 4.0]], "Ni": [[7.51, 8.02, 6.97], [4.81, 0.3, 5.91], [5.89, 4.23, 9.05], [10.29, 6.68, 7.85], [9.08, 2.12, 7.89], [3.32, 6.89, 1.39], [3.93, 7.85, 9.38], [9.52, 8.79, 8.54], [9.87, 5.52, 9.81]]}}, "density": {"method": "The volume that VASP's r²SCAN gave after the learned potential's quench.", "known_error": "Against 31 measured amorphous metals it was 3% high on average, and its root-mean-square error in a change was 9%.", "g_per_cm3": 7.54}}